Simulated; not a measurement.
{"step": "Ni(acac)2* → Ni(acac)* + acac*", "covered_by": "Si*, 4 in the cell, or 2.6 a nm²", "abbreviations": {"acac": "acetylacetonate, C5H7O2"}, "face": "NiSi(111)", "about": "Part of a network of reactions for the thermal atomic layer deposition of NiSi on itself. The slab was cut from the crystal at rev-vdW-DF2's lattice (a = 5.156, b = 3.364, c = 5.600 Å), and is 8.2 Å thick, with its lowest 57% of atoms held and Ni and Si outermost. In rev-vdW-DF2 it had the lowest surface energy, by only 1 to 3%, of 39 endings of 9 low-index faces that aren't polar, each in its smallest cell, at chemical potentials midway between those of the film's equilibria with its two neighbouring solids. In rev-vdW-DF2's tests of this slab with Cl, CO and an adatom, a finer k-mesh than the energies' moved an energy of adsorption by up to 0.01 eV (0.8%), a wider cell (where the site was the same) by 0.009 eV (0.7%), and more held layers by 0.03 eV (2.3%), where the percentages are of those energies' mean size.", "method": "Plane-wave PAW DFT in our DFT code. rev-vdW-DF2 made the structures and vibrations, from starts that learned potentials proposed, and r²SCAN+rVV10, optB88-vdW and RPBE are single points on those structures. optB88-vdW is close kin to rev-vdW-DF2, so their agreement shows little. RPBE has no dispersion, so it binds large fragments too weakly, to the slab and to each other. A star marks what is adsorbed. Energies are electronic, with no zero-point energy unless they say so. PET-MAD ran with D3 dispersion. The slab is Ni56Si64, with its lowest 68 atoms held, in a cell of 1.54 nm² by 27.5 Å, with a dipole correction. Its k-mesh is 2×2 shifted for structures and 3×3 shifted for energies, which are extrapolated from a Gaussian smearing of 0.2 eV. Each energy had a search for lower electronic states. rev-vdW-DF2's also tested for a magnet, and the other methods have spin only where it found one. In a bond or a structure the slab's atoms are marked (s) and the layer's (l), and z is from the slab's highest atom under the layer alone. Atoms count as bonded within 1.22 times the sum of their covalent radii plus 0.1 Å, and hollows of different stacking aren't told apart. Wavenumbers are with the slab held still, so by the reduced mass the stretch of a bond to one of its atoms is too low, by up to about half where that atom is much the lighter. The layer is held still too, so the stretch of a heavy atom's bond to one of its light atoms can be several times too low. The layer serves as the surface. Its atoms stay near their places in the lowest arrangement found in which all touch the slab, and none of the slab's moves by over about 1.8 Å. Each energy is taken against that layer alone. Whatever the equation names is added to the whole layer. Whether such a layer would form, or last at a process's temperature, isn't tested here. Each reactant and product is at its lowest found, in a cell of its own with the whole layer.", "the_layer_alone_in_rev-vdW-DF2": {"copies_by_their_bonds": {"Si to 2 Ni and 3 Si": 4}}, "search": "The learned potential PET-MAD began 32 scans, and refined the lowest. DFT tried 3 of its lowest paths, and a lower one may exist. Moves between sites are taken to be faster than the step.", "known_errors": ["Against 15 barriers of small molecules on Ru, Rh, Ir and NiAl, derived from measurements (three are those of functionals that match molecular beams, one of them RPBE), the mean absolute error was 0.41 eV (46% of the mean size) in rev-vdW-DF2, 0.50 (55%) in r²SCAN+rVV10, 0.35 (39%) in optB88-vdW and 0.16 (18%) in RPBE. On average rev-vdW-DF2 put the 7 from the gas 0.56 eV (77%) too low, the 5 splittings on the surface 0.29 eV (31%) too low and the 3 recombinations 0.28 eV (22%) too high. In rev-vdW-DF2, 29 differences between them of over 0.2 eV (0.87 on average) were 58% off, and 86% had the right sign. So rev-vdW-DF2 missed our pass mark (0.2 eV and 25%, with differences under 50% off and 85% right in sign). RPBE met it. Trends between faces are barely tested. No measured case had a halogen, a precursor or a large ligand, or was on Mo or a silicide.", "In all 26 whole reactions that were checked against tabulated enthalpies (of metal halides, carbonyls and RuO₄), all four methods put the way from the gaseous precursor to the film too far uphill, by a mean 1.6 to 1.9 eV a molecule (47% to 57% of the mean size). Their spread doesn't show this error, and how it's shared among the steps is unknown.", "That check is of clean faces. Among spectators only two values were checked, water's binding among O on Ru and CO's barrier to burning among O on Rh (with 0.44 of a layer, against the measured 0.5), and the mean absolute error was 0.18 eV (20% of the mean size) in rev-vdW-DF2, 0.33 (37%) in r²SCAN+rVV10, 0.18 (21%) in optB88-vdW and 0.27 (30%) in RPBE. These are too few for a pass.", "A lower arrangement may exist. A fragment that is no step's reactant has seldom had such a start.", "Of 161 random states and tops on covered faces, a search twice as long from another seed found one lower by over 0.1 eV for 29 (18%), by 1.12 eV at most, and only a higher one for 25. It found one for 1 of the 2 that had none.", "In 14 random cases with no spin in the narrower cells, VASP's r²SCAN+rVV10 gave the saddles' heights over their two ends within 0.008 eV of this program's on average (1.0% of their mean size), and 0.04 eV at worst."], "outcome": "The top is a saddle that was converged on DFT's forces, with a negative curvature along its mode. DFT relaxations from its two sides gave the structures before and after it. Those could stop at 0.05 eV/Å, so either may be a shelf and no true minimum. It's the highest point of a path of several stages, not all of which DFT followed. The reactants are still whole on both sides of this saddle, so it only changes how they're bound. ", "top_above_the_reactants_eV": {"covered": {"rev-vdW-DF2": 0.05, "r²SCAN+rVV10": 0.09, "optB88-vdW": 0.08, "RPBE": -0.09, "range": "0.18 eV, of values near zero (0.04 eV without RPBE)"}, "clean": {"rev-vdW-DF2": 0.05, "r²SCAN+rVV10": -0.23, "optB88-vdW": 0.07, "RPBE": 0.22}}, "top_above_the_free_molecule_eV": {"covered": {"rev-vdW-DF2": -1.64, "r²SCAN+rVV10": -2.28, "optB88-vdW": -1.76, "RPBE": 0.52, "range": "2.80 eV, 181% of their mean size (0.64 eV without RPBE)", "signs": "differ, but only by RPBE's"}, "clean": {"rev-vdW-DF2": -2.42, "r²SCAN+rVV10": -3.09, "optB88-vdW": -2.58, "RPBE": 0.21}}, "rise_of_the_top_from_the_clean_face_eV": {"rev-vdW-DF2": 0.78, "r²SCAN+rVV10": 0.8, "optB88-vdW": 0.82, "RPBE": 0.31, "range": "0.51 eV, 75% of their mean size (0.04 eV without RPBE)", "signs": "agree"}, "rates": {"about": "By transition-state theory, at kT/h over the highest in free energy of the top and the two sides, with no tunnelling, diffusion or count of equivalent paths. Where two fragments meet, a constant is per site, and is to be multiplied by both coverages. The adsorbate's atoms vibrate harmonically on a rigid slab, with imaginary modes and those under 50 cm⁻¹ raised to that, which understates the entropy of what is loosely bound. They leave out the layer's own vibrations and the entropy of its arrangements. The products apart have no energy here, so no rise to them is counted.", "°C": [200, 300, 400], "forward": {"rev-vdW-DF2_zero_point_change_to_the_top_eV": 0.0, "rev-vdW-DF2_prefactor_over_the_top_at_300_°C_per_s": "4.5e+12", "log10_rate_constant_per_s": {"rev-vdW-DF2": [12.1, 12.2, 12.3], "r²SCAN+rVV10": [11.7, 11.9, 12.0], "optB88-vdW": [11.9, 12.0, 12.1], "RPBE": [13.0, 13.1, 13.1], "range": [1.3, 1.2, 1.1], "range_without_RPBE": [0.4, 0.3, 0.3]}}, "from_the_gas": {"about": "Of an ideal gas that is trapped at every collision, and then either leaves or takes this step, on 15 sites a nm².", "collisions_per_site_and_s_at_10_Pa": [5000.0, 4600.0, 4200.0], "log10_chance_per_collision": {"rev-vdW-DF2": [0.0, 0.0, 0.0], "r²SCAN+rVV10": [0.0, 0.0, 0.0], "optB88-vdW": [0.0, 0.0, 0.0], "RPBE": [-13.4, -12.1, -11.2], "range": [13.4, 12.1, 11.2], "range_without_RPBE": [0.0, 0.0, 0.0]}}}, "in_rev-vdW-DF2": {"apart": {"Ni(acac)2*": "Ni to 1 Ni; O to 1 Si (×3); C to 1 Si"}, "along_the_path": {"before": {"eV_against_the_top_on_the_structures_mesh": -0.05, "parting_Ni1–O7_Å": 2.06, "bonded": "Ni to 1 Ni; O to 1 Si (×3); C to 1 Si"}, "top": {"eV_against_the_top_on_the_structures_mesh": 0.0, "parting_Ni1–O7_Å": 2.02, "bonded": "Ni to 1 Ni; O to 1 Si (×3); C to 1 Si"}, "after": {"eV_against_the_top_on_the_structures_mesh": -0.15, "parting_Ni1–O7_Å": 1.93, "bonded": "Ni to 1 Ni; O to 1 Si (×3); C to 1 Si"}}, "at_the_top": {"bonds_to_the_slab_Å": {"Ni1–Ni(s)": [2.51], "O7–Si(s)": [1.79], "C10–Si(l)": [1.97], "O15–Si(s)": [1.72], "O29–Si(l)": [1.83]}, "own_bonds_Å": {"C2–C6": 1.49, "Ni1–O7": 2.02, "C6–O7": 1.39, "C6–C8": 1.35, "C8–C10": 1.49, "C10–C11": 1.52, "Ni1–O15": 2.19, "C10–O15": 1.47, "C16–C20": 1.5, "Ni1–O21": 1.94, "C20–O21": 1.26, "C20–C22": 1.44, "C22–C24": 1.37, "C24–C25": 1.49, "Ni1–O29": 2.02, "C24–O29": 1.36}, "bader_charge_e": -2.14, "bader_charges_e": {"Ni1": 0.81, "C2": 0.03, "C6": 0.45, "O7": -1.3, "C8": -0.04, "C10": -0.13, "C11": 0.03, "O15": -1.28, "C16": 0.01, "C20": 0.83, "O21": -1.11, "C22": -0.03, "C24": 0.54, "C25": 0.02, "O29": -1.3}, "work_function_eV": {"the_layer_alone": 4.86, "with_it": 3.57}, "moment_of_the_cell_μB": 0.93, "wavenumbers_cm-1": "46i 48 56 65 73 86 88 113 122 134 144 153 178 185 197 208 221 235 240 250 267 284 289 340 370 396 407 432 453 498 508 538 571 587 617 650 704 773 796 808 866 894 919 932 983 995 1003 1006 1011 1015 1018 1069 1150 1152 1159 1221 1290 1334 1344 1348 1352 1358 1405 1407 1409 1420 1421 1423 1429 1433 1492 1581 1629 2897 2907 2923 2941 2966 2971 2993 3004 3008 3033 3043 3050 3067 3099", "structure_Å": "Ni1 0.00 0.00 2.04; C2 -3.04 2.27 3.28; H3 -3.07 3.13 3.96; H4 -3.17 1.34 3.85; H5 -3.89 2.34 2.58; C6 -1.76 2.22 2.52; O7 -1.65 1.11 1.69; C8 -0.76 3.13 2.64; H9 -0.97 3.96 3.32; C10 0.56 3.20 1.96; C11 1.61 3.90 2.81; H12 2.57 3.97 2.27; H13 1.29 4.92 3.06; H14 1.78 3.34 3.74; O15 1.07 1.86 1.62; C16 -1.09 -2.25 5.46; H17 -0.50 -2.52 6.35; H18 -1.56 -3.18 5.08; H19 -1.89 -1.56 5.73; C20 -0.23 -1.66 4.37; O21 -0.80 -0.88 3.56; C22 1.16 -2.03 4.32; H23 1.56 -2.56 5.18; C24 2.03 -1.80 3.28; C25 3.45 -2.23 3.30; H26 3.73 -2.68 4.26; H27 4.10 -1.37 3.09; H28 3.63 -2.96 2.49; O29 1.64 -1.18 2.14; Ni(s) 0.07 -0.24 -0.46; Si(s) -1.84 1.00 -0.08; Si(l) 0.27 4.07 0.21; Si(s) 1.36 1.67 -0.06; Si(l) 1.56 -1.99 0.50"}}, "notes": ["Ni(acac)2* is bound differently on the clean face (Ni to 1 Si; C to 1 Si; O to 1 Si (×2)), so the two faces' values are of unlike states.", "On the clean face, the reactants are still whole on both sides of the saddle, so it only changes how they're bound. ", "The two faces' tops are bound in unlike ways, so their difference includes a change of path.", "Where a top lies below the reactants or the products, the barrier is only the rise to the higher of those.", "In RPBE the reactant lies above the free molecule at this structure, so barriers and rates from that state mean little there."], "run_times": ["a search for a fragment's layers with the learned potential PET-MAD (148 atoms): 4,664 s on 16 vCPUs (AMD EPYC).", "anneals by molecular dynamics, and relaxations with a learned potential, and not DFT (124 atoms): 151 s on one shared H100.", "relaxations with a learned potential, and not DFT (124 atoms): 2 s on one shared H100.", "rev-vdW-DF2 relaxation of a slab in our DFT code, 2 runs (124 atoms): 128 to 141 s each on 16 vCPUs (AMD EPYC).", "rev-vdW-DF2 single point on a slab in our DFT code, with a search for lower electronic states, 3 runs (124 atoms): 51 to 592 s each on 16 vCPUs (AMD EPYC).", "a search for a fragment's poses with the learned potential PET-MAD (153 atoms): 2,986 s on 16 vCPUs (Intel Xeon).", "a search for a step's saddles with the learned potential PET-MAD (153 atoms): 3,835 s on 16 vCPUs (Intel Xeon).", "rev-vdW-DF2 search for a saddle and its ends in our DFT code, with the learned potential PET-MAD choosing the steps (153 atoms): 23,501 s on 16 vCPUs (Intel Xeon).", "r²SCAN+rVV10 single point on a slab in our DFT code, with a search for lower electronic states (124 atoms): 375 s on 16 vCPUs (AMD EPYC).", "optB88-vdW single point on a slab in our DFT code, with a search for lower electronic states (124 atoms): 151 s on 16 vCPUs (AMD EPYC).", "RPBE single point on a slab in our DFT code, with a search for lower electronic states (124 atoms): 109 s on 16 vCPUs (AMD EPYC).", "rev-vdW-DF2 single point on a slab in our DFT code, with a search for lower electronic states (153 atoms): 301 s on 32 vCPUs (AMD EPYC).", "r²SCAN+rVV10 single point on a slab in our DFT code, with a search for lower electronic states (153 atoms): 308 s on 32 vCPUs (AMD EPYC).", "optB88-vdW single point on a slab in our DFT code, with a search for lower electronic states (153 atoms): 270 s on 32 vCPUs (AMD EPYC).", "RPBE single point on a slab in our DFT code, with a search for lower electronic states (153 atoms): 332 s on 32 vCPUs (Intel Xeon).", "rev-vdW-DF2 force constants of an adsorbate by finite differences in our DFT code, 5 runs (153 atoms): 1,738 to 3,202 s each on 16 vCPUs (AMD EPYC, Intel Xeon)."]}